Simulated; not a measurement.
{"formula": "RbNbOBr2Cl2", "space_group": "C2", "property": "refractive index and optical absorption", "method": {"name": "r²SCAN+rVV10 by independent particles, moved to HSE06's gap, without excitons, local fields, phonons or spin–orbit coupling", "program": "dft", "known_error": "In our tests on 54 crystals with direct gaps over 1.2 eV, it missed the refractive index measured below the gap by 3% on average, while Abbe numbers were about a quarter too high, and absorption near the edge was often only half the measured."}, "notes": ["The onsets share the error of HSE06's gap. In our tests on 25 oxides of early transition metals to which it gave 2 to 4 eV, HSE06 missed the measured gap, mostly an edge of absorption, by 0.4 eV on average, and was usually too wide.", "Coordinates of k are in the reciprocal axes of the conventional cell.", "The remaining notes are on the crystal's structure and ground state.", "The gap of a halide in r²SCAN+rVV10 is typically 25 to 35% too narrow, by our tests."], "caution": "Some of these results are doubtful; see the notes after them.", "values": {"refractive_index_at_long_wavelengths": 2.01, "electronic_permittivity": 4.04, "refractive_index_at_589_nm": 2.11, "refractive_index_at_589_nm_by_polarisation": {"along b": 1.97, "at 31° from a": 2.1, "at 50° from c": 2.25}, "birefringence_at_long_wavelengths": 0.202, "birefringence_at_589_nm": 0.281, "abbe_number": 12, "onset_of_direct_absorption_at_1_per_μm_eV": 3.42, "onset_above_band_gap_eV": 0.39, "onset_of_direct_absorption_at_10_per_μm_eV": 3.53, "direct_absorption_at_589_nm_per_μm": 0, "efficiency_of_an_ideal_solar_cell_0.5_μm_thick_by_direct_absorption_percent": 1.6}, "structure": {"cell": {"a": 12.51, "b": 4.024, "c": 7.73, "beta": 109.05}, "sites": [["Rb", "2a", 0, 0, 0], ["Nb", "2b", 0, 0.4329, 0.5], ["O", "2b", 0, 0.9969, 0.5], ["Br", "4c", 0.1583, 0.5062, 0.8062], ["Cl", "4c", 0.1351, 0.5052, 0.3449]], "relaxed_in": "r²SCAN+rVV10", "starting_structure": "a calculated one from the Open Quantum Materials Database"}, "ground_state": {"method": "r²SCAN+rVV10", "program": "dft", "energy_above_hull_meV_per_atom": 3, "magnetic_order": "none"}, "notes_on_the_results": {"notes": ["Every transition is moved up by 0.79 eV, which makes the least direct gap 3.16 eV, as in HSE06. The band gap in HSE06 is 3.03 eV, and without phonons nothing is absorbed between the two.", "The transition across r²SCAN+rVV10's least direct gap, at a point near k = (0.34, 0, 0), is forbidden or nearly so: its Kane energy 2|p|²/m is under 0.01 eV. The first transition at that point whose mean Kane energy is 1 eV or more lies 0.68 eV higher.", "Some polarisation reaches 1 per μm at 3.39 eV, and at 3.83 eV all of them do, a spread of 0.45 eV. The first polarisation lies nearly perpendicular to the bc plane and the last along b, 90° apart.", "Up to 10 eV, the mean ε₂, smoothed by 0.1 eV, has 5 peaks, of which the lowest in energy and the most prominent are 4.4 at 3.8 eV, 2.8 at 5.2 eV, 4.7 at 6.2 eV and 3.1 at 7.8 eV.", "Sunlight (AM1.5G) offers 1.7 mA/cm² above the band gap of 3.03 eV, of which a film 500 nm thick on a mirror, with no reflection at its front, absorbs 0.7 by direct transitions. With only the radiative loss of a perfect absorber with that gap, a film's efficiency would be 1.6%.", "Spin–orbit coupling, which is left out, narrows the band gap by 0.08 eV, and may move the onsets by as much.", "The remaining notes are on the crystal's structure and ground state.", "The crystal's strongest bonds, judged by their lengths, formed layers before its relaxation, and now form a three-dimensional network."]}, "run_times": {"this_property": ["HSE06 single point with band energies (7 atoms, 60 k-points, bands at 4 k-points): 15 s on 16 vCPUs (AMD EPYC).", "r²SCAN+rVV10 single point with independent-particle optics (7 atoms, 108 k-points, 67 bands, k·p interpolation between the k-points): 26 s on 4 vCPUs (AMD EPYC).", "r²SCAN+rVV10 single point with independent-particle optics (7 atoms, 108 k-points, 1 k-point for the optics, 19 empty bands): 31 s on 4 vCPUs (AMD EPYC).", "Together these used 7.8 vCPU-minutes."]}}